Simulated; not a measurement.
{"material": "amorphous SiO₂/largely crystalline HfO₂ with an oxide layer of 75% Eu and 25% La", "family": "dipole layers between amorphous silica and largely crystalline hafnia", "design": {"dopant": "Eu", "codopant": "La", "share": 25}, "added_cations_1e14_per_cm2": {"Eu": 5.44, "La": 1.81}, "method": "Learned potentials made this structure. NEP89 quenched the two films, and PET-MAD relaxed them, and then, with every mass set to 25 u, melted the middle of the stack at 5000 K, held it at 3200 K for 4.5 ps, cooled it to 1400 K in 9 ps and then to 100 K, and relaxed it. r²SCAN in VASP at 420 eV (PAW, Γ point, dipole correction) then relaxed it for up to 12 steps, towards 0.12 eV/Å. Atoms tagged 0 stayed where the potentials put them, and those tagged 2 moved as one body. A threshold shift is the vacuum step of a blank, which is the same stack with a layer of HfO₂, less this stack's. The learned potential is poor for open 4f shells, so it melted Y in place of Eu, and only the DFT relaxation tells the two apart. There Eu is trivalent, with its 4f electrons held in the core, so their levels are left out of the gap. Our DFT code has no PAW file of Eu, Gd or Yb with 4f in the core, so VASP calculated these cells. The undoped ones are our DFT code's.", "check_against_measurements": "This method missed its check: for six elements, differences between mean shifts were 0.32 V off, where 0.25 was allowed and predicting no change gives 0.44. That supports a large change's direction, and not its size. The other quantities are unchecked. No measured shift was compared for Eu.", "limits": "There is no silicon channel, gate metal or fixed charge, and the layer was put at the interface by hand. The potentials have no explicit long-range electrostatics. PET-MAD's energies favour large dipoles more than r²SCAN's do, so it probably exaggerates differences between layers. The slab's free faces can set its gap. The melt's height is fixed by an assumed volume for each oxide, which the added thickness mostly repeats.", "note": "This is one small glass. Its step scatters from glass to glass by 0.6 to 1.2 V, depending on the layer, so only the mean of many is a prediction. A state's shares are of its weight inside VASP's PAW spheres, and another division would give other shares.", "zero_of_the_shifts": "The blank only adds HfO₂ to HfO₂, which should shift nothing, yet its vacuum step lies 0.26 ± 0.05 V from that of the stack with no layer, for an unknown cause. So the zero of these shifts is unsure by about that much, and those from the blank were mostly more negative than the measured ones.", "threshold_shift_of_all_cells_V": {"mean": -0.453, "standard_error": 0.068, "cells": 128, "mean_from_the_stack_with_no_layer": -0.188}, "r2SCAN": {"vacuum_step_hafnia_less_silica_eV": -1.504, "slab_gap_eV": 4.176, "highest_filled_state_shares": {"O": 0.95, "Si": 0.0, "Hf": 0.05, "La": 0.0, "Eu": 0.0}, "lowest_empty_state_shares": {"O": 0.24, "Si": 0.01, "Hf": 0.45, "La": 0.2, "Eu": 0.11}, "threshold_shift_V": -0.04, "largest_force_left_eV_per_angstrom": 0.37, "dopants": {"Eu": {"effective_coordination_number": 5.26, "oxygen_bond_angstrom": 2.304, "share_of_its_oxygens_on_Si": 0.7, "share_of_its_oxygens_on_Hf": 0.3}, "La": {"effective_coordination_number": 5.8, "oxygen_bond_angstrom": 2.467, "share_of_its_oxygens_on_Si": 0.86, "share_of_its_oxygens_on_Hf": 0.14}}, "Si_O_Si_bridges": 37, "oxygens_on_one_Si": 22, "O_O_bonds": 0}, "structure_from_the_learned_potentials": {"cell_angstrom": [10.5, 10.5, 29.0], "elements": "O Si Si Si O O O Si O O O O O O O Si O O Si Si O O Si O O Si O O Si O Si O Si O Si O O O Si O O O O O Si Si O O O Si O O O O Si O O Si O O O O O Si O Si O Si Si Si O O O O O Hf O Hf O O Hf Hf Hf Hf Hf O O O Hf O O O O Hf O Hf O O O O O O O O O O O O O Hf O Hf Hf O Hf Hf O O O O Hf Hf O O O Hf O O Hf O Hf Hf Hf O O O Hf O O O O Hf O O La O O Eu O O Eu Eu O Eu O O O Eu O O Eu O La O", "tags": "11101010011010101100010010001110100001111110111101101010100001010011101011112111111121212122222122121222122212212221111121112221112222112212212111111111111111111111", "positions_angstrom": [[2.018, 6.97, 16.097], [6.836, 9.701, 10.212], [2.035, 8.376, 15.113], [6.634, 8.382, 7.294], [4.651, 0.65, 13.242], [3.826, 2.789, 8.609], [9.316, 8.905, 12.891], [9.465, 2.589, 8.062], [0.504, 2.255, 7.598], [9.3, 7.462, 10.697], [1.316, 7.92, 10.257], [0.215, 10.23, 7.555], [7.071, 8.566, 11.339], [9.564, 5.928, 5.874], [5.469, 10.407, 10.676], [0.152, 10.073, 5.92], [7.243, 2.339, 11.648], [6.72, 5.58, 11.165], [8.408, 1.641, 5.625], [4.251, 2.934, 7.069], [5.741, 6.997, 7.296], [3.73, 1.71, 11.143], [5.97, 5.375, 7.217], [7.142, 5.053, 6.153], [7.775, 6.875, 13.062], [5.689, 0.572, 5.887], [8.088, 7.968, 6.751], [10.138, 7.206, 8.185], [8.449, 1.695, 10.861], [0.61, 9.096, 15.184], [5.614, 5.211, 10.032], [8.391, 1.663, 7.26], [3.632, 2.987, 10.17], [6.766, 9.087, 8.736], [2.854, 0.858, 5.933], [1.548, 0.157, 5.261], [4.211, 0.313, 5.217], [1.184, 0.76, 9.762], [0.07, 7.008, 9.752], [4.983, 6.92, 12.827], [4.515, 6.357, 9.902], [8.471, 1.453, 16.73], [2.191, 3.642, 10.322], [4.683, 4.481, 6.77], [1.332, 4.647, 11.232], [2.008, 6.389, 17.681], [6.763, 2.441, 15.029], [9.154, 2.485, 9.644], [3.076, 2.492, 6.008], [6.37, 6.113, 12.649], [0.406, 5.479, 10.189], [6.43, 4.784, 8.653], [2.341, 5.528, 12.133], [9.149, 4.119, 7.665], [8.423, 7.938, 11.966], [2.651, 0.53, 7.543], [3.195, 9.502, 15.506], [9.586, 7.378, 6.651], [9.504, 0.503, 5.226], [8.792, 3.213, 5.226], [6.974, 1.133, 5.036], [4.874, 3.892, 10.753], [6.045, 9.573, 6.381], [4.258, 0.269, 11.693], [5.433, 1.809, 6.924], [8.686, 4.574, 6.171], [8.108, 0.202, 10.287], [6.979, 1.125, 15.937], [0.114, 2.34, 12.912], [1.196, 0.878, 8.177], [6.136, 4.862, 13.687], [10.424, 8.464, 5.754], [7.016, 7.157, 18.531], [1.281, 1.963, 16.383], [0.479, 5.897, 18.016], [5.05, 6.525, 18.206], [10.242, 1.343, 22.149], [3.272, 4.133, 19.808], [4.937, 7.74, 20.322], [8.63, 5.116, 19.42], [9.889, 2.87, 16.213], [10.455, 4.282, 19.898], [8.678, 1.483, 18.874], [6.666, 8.786, 19.771], [6.742, 5.122, 23.537], [0.026, 0.415, 19.023], [4.993, 9.074, 23.902], [4.977, 2.719, 20.303], [4.993, 7.706, 22.431], [5.129, 6.656, 16.082], [3.237, 3.872, 21.951], [6.741, 6.59, 22.143], [10.245, 3.871, 21.954], [10.241, 5.12, 23.54], [3.239, 1.342, 22.146], [4.911, 1.335, 18.751], [4.989, 3.825, 23.902], [1.494, 9.071, 23.903], [5.595, 0.783, 16.79], [10.24, 6.59, 22.147], [3.373, 2.648, 18.327], [1.494, 3.824, 23.914], [1.491, 1.013, 23.964], [8.491, 1.017, 23.963], [1.641, 5.229, 20.186], [8.488, 6.269, 23.961], [6.748, 3.869, 21.954], [4.992, 1.015, 23.956], [4.994, 5.212, 19.862], [4.992, 2.456, 22.43], [6.749, 9.119, 21.948], [1.587, 1.626, 18.41], [1.491, 7.705, 22.428], [1.49, 6.267, 23.961], [8.492, 7.708, 22.429], [10.09, 9.053, 19.726], [6.787, 2.284, 18.614], [2.437, 7.69, 13.706], [10.267, 2.912, 18.295], [1.439, 8.44, 20.24], [10.242, 10.368, 23.534], [3.386, 9.006, 19.751], [8.582, 2.758, 20.365], [5.194, 8.716, 18.04], [3.243, 6.591, 22.147], [6.744, 10.371, 23.533], [10.244, 9.12, 21.947], [5.158, 10.342, 20.001], [6.733, 4.045, 19.69], [8.533, 7.917, 20.377], [1.491, 2.458, 22.438], [8.494, 2.46, 22.436], [3.241, 10.367, 23.533], [8.497, 3.825, 23.912], [8.046, 10.224, 19.381], [1.501, 2.666, 20.207], [3.24, 5.12, 23.538], [6.745, 1.342, 22.143], [2.952, 0.152, 18.633], [4.993, 6.267, 23.964], [8.495, 9.074, 23.904], [8.883, 6.487, 17.83], [3.241, 9.119, 21.946], [3.131, 5.194, 17.813], [0.768, 9.964, 11.484], [1.374, 1.345, 13.177], [2.965, 7.518, 18.402], [3.29, 7.389, 11.366], [8.984, 4.579, 16.498], [6.285, 4.801, 17.783], [6.949, 5.02, 15.76], [5.284, 8.962, 15.98], [9.717, 8.284, 17.902], [9.035, 8.723, 15.104], [9.683, 1.414, 11.934], [7.264, 10.119, 15.315], [3.143, 9.625, 11.629], [5.666, 2.72, 13.05], [8.121, 6.969, 15.983], [9.845, 2.668, 14.28], [2.861, 1.326, 14.739], [3.753, 3.228, 14.283], [3.494, 5.578, 14.377], [0.413, 3.763, 12.232]]}, "structure_after_r2SCAN": {"cell_angstrom": [10.5, 10.5, 29.0], "elements": "O Si Si Si O O O Si O O O O O O O Si O O Si Si O O Si O O Si O O Si O Si O Si O Si O O O Si O O O O O Si Si O O O Si O O O O Si O O Si O O O O O Si O Si O Si Si Si O O O O O Hf O Hf O O Hf Hf Hf Hf Hf O O O Hf O O O O Hf O Hf O O O O O O O O O O O O O Hf O Hf Hf O Hf Hf O O O O Hf Hf O O O Hf O O Hf O Hf Hf Hf O O O Hf O O O O Hf O O La O O Eu O O Eu Eu O Eu O O O Eu O O Eu O La O", "tags": "11101010011010101100010010001110100001111110111101101010100001010011101011112111111121212122222122121222122212212221111121112221112222112212212111111111111111111111", "positions_angstrom": [[2.006, 7.48, 15.977], [6.947, 9.601, 10.237], [2.286, 8.677, 14.848], [6.634, 8.382, 7.294], [4.901, 0.679, 13.285], [3.826, 2.789, 8.609], [9.538, 8.785, 12.894], [9.465, 2.589, 8.062], [0.504, 2.255, 7.598], [9.473, 7.089, 10.808], [1.258, 8.141, 10.226], [0.215, 10.23, 7.555], [7.37, 8.462, 11.293], [9.564, 5.928, 5.874], [5.536, 10.123, 10.798], [0.152, 10.073, 5.92], [7.147, 2.378, 11.43], [6.715, 5.696, 11.072], [8.408, 1.641, 5.625], [4.251, 2.934, 7.069], [5.741, 6.997, 7.296], [4.07, 1.719, 11.138], [5.97, 5.375, 7.217], [7.142, 5.053, 6.153], [7.844, 6.767, 13.058], [5.689, 0.572, 5.887], [8.088, 7.968, 6.751], [10.138, 7.206, 8.185], [8.419, 1.708, 10.807], [1.074, 9.734, 14.663], [5.596, 5.287, 9.976], [8.391, 1.663, 7.26], [3.724, 2.963, 10.175], [6.766, 9.087, 8.736], [2.854, 0.858, 5.933], [1.548, 0.157, 5.261], [4.211, 0.313, 5.217], [1.199, 0.803, 9.762], [0.186, 7.042, 9.707], [5.096, 7.305, 12.672], [4.504, 6.426, 9.798], [8.799, 1.933, 16.485], [2.258, 3.479, 10.463], [4.683, 4.481, 6.77], [1.47, 4.711, 11.111], [2.21, 6.821, 17.496], [7.053, 2.927, 14.8], [9.179, 2.484, 9.63], [3.076, 2.492, 6.008], [6.34, 6.318, 12.502], [0.88, 5.59, 9.888], [6.43, 4.784, 8.653], [2.436, 5.561, 12.092], [9.149, 4.119, 7.665], [8.651, 7.78, 12.008], [2.651, 0.53, 7.543], [3.509, 9.676, 15.272], [9.586, 7.378, 6.651], [9.504, 0.503, 5.226], [8.792, 3.213, 5.226], [6.974, 1.133, 5.036], [4.869, 4.001, 10.722], [6.045, 9.573, 6.381], [4.425, 0.263, 11.772], [5.433, 1.809, 6.924], [8.686, 4.574, 6.171], [8.151, 0.181, 10.293], [7.322, 1.606, 15.669], [0.1, 2.612, 12.695], [1.196, 0.878, 8.177], [5.929, 5.115, 13.544], [10.424, 8.464, 5.754], [7.293, 7.67, 18.262], [1.484, 2.352, 16.154], [0.662, 6.417, 17.951], [5.4, 7.017, 17.848], [10.569, 1.859, 21.777], [3.588, 4.589, 19.448], [5.27, 8.248, 19.993], [8.901, 5.596, 19.168], [10.193, 3.374, 15.992], [10.779, 4.834, 19.554], [8.99, 1.966, 18.586], [6.966, 9.305, 19.429], [7.069, 5.638, 23.165], [0.333, 0.901, 18.733], [5.321, 9.59, 23.53], [5.282, 3.202, 19.956], [5.321, 8.222, 22.059], [5.392, 7.028, 15.791], [3.565, 4.387, 21.58], [7.069, 7.105, 21.771], [10.573, 4.387, 21.582], [10.569, 5.636, 23.168], [3.567, 1.858, 21.774], [5.225, 1.824, 18.4], [5.316, 4.34, 23.53], [1.822, 9.586, 23.531], [5.972, 1.211, 16.535], [10.568, 7.106, 21.775], [3.685, 3.095, 17.981], [1.821, 4.339, 23.542], [1.818, 1.529, 23.592], [8.819, 1.533, 23.591], [2.016, 5.717, 19.856], [8.816, 6.784, 23.589], [7.076, 4.385, 21.582], [5.32, 1.531, 23.584], [5.279, 5.673, 19.438], [5.32, 2.972, 22.058], [7.077, 9.635, 21.576], [1.893, 2.091, 18.142], [1.819, 8.221, 22.057], [1.818, 6.783, 23.589], [8.82, 8.223, 22.057], [10.41, 9.532, 19.361], [7.098, 2.779, 18.298], [2.564, 7.765, 13.565], [10.573, 3.407, 18.037], [1.757, 8.935, 19.85], [10.569, 10.883, 23.162], [3.716, 9.459, 19.361], [8.875, 3.256, 20.034], [5.465, 9.149, 17.666], [3.571, 7.107, 21.775], [7.072, 10.886, 23.161], [10.571, 9.635, 21.575], [5.465, 10.813, 19.616], [7.057, 4.532, 19.349], [8.877, 8.399, 20.003], [1.818, 2.974, 22.066], [8.821, 2.976, 22.064], [3.568, 10.882, 23.161], [8.824, 4.341, 23.541], [8.371, 10.697, 19.037], [1.832, 3.178, 19.879], [3.568, 5.635, 23.166], [7.073, 1.857, 21.772], [3.245, 0.61, 18.276], [5.321, 6.783, 23.592], [8.823, 9.589, 23.532], [9.095, 6.943, 17.576], [3.568, 9.634, 21.574], [3.232, 5.551, 17.375], [0.804, 10.119, 11.563], [1.422, 1.7, 12.897], [3.319, 7.844, 18.166], [3.275, 7.533, 11.271], [9.383, 5.132, 16.226], [6.768, 5.354, 17.463], [7.304, 5.514, 15.334], [5.669, 9.35, 15.509], [10.012, 8.786, 17.508], [9.452, 9.296, 15.151], [9.594, 1.539, 11.964], [7.647, 10.643, 14.994], [3.154, 9.81, 11.779], [5.678, 2.91, 12.93], [8.34, 7.524, 15.766], [9.997, 3.047, 14.114], [2.846, 1.408, 14.534], [3.76, 3.385, 14.151], [3.604, 5.696, 14.365], [0.246, 4.004, 11.901]]}, "run_times": ["melt and quench of 2 cells with the learned potential PET-MAD, 64 runs (164 atoms): 1,841 to 7,386 s each on 4 vCPUs (AMD EPYC, Intel Xeon).", "r²SCAN relaxation in VASP, 128 runs (164 atoms): 1,684 to 7,032 s each on 16 vCPUs (AMD EPYC, Intel Xeon).", "HSE06 single point in VASP, 4 runs (164 atoms): 1,469 to 5,395 s each on 16 vCPUs (AMD EPYC, Intel Xeon)."]}